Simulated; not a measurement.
{"subject": "A step of wet etching: the Si–H bond of SiH₂F–H, attacked in water by water, with 3 further water molecules", "context": "The molecule can be a dissolved product of etching. The etchant is met in rinses and every aqueous bath. Clusters and etchants are crossed systematically, so this needn't be a workable etch, and one step's rate isn't a film's etch rate.", "cluster_smiles": "F[SiH2:1][H:2]", "etchant_smiles": "[OH2:3]", "numbered_atoms": "1 is the centre, 2 leaves it, and 3 or an atom like it attacks. Protons on N, O, S and halogens are free to move, so the names are of the starting forms.", "total_charge": 0, "method": {"search": "A learned potential (OrbMol-v2), with a correction for the solvent that we fitted to DFT, searched at random for the complexes, intermediates and saddles, with protons passing directly or by way of the other molecules. It kept only paths on which the named etchant breaks the named bond, though a water may bind the centre too, and which leave the cluster's other bonds whole. So an attack by another of the molecules, on another bond or on a capping group may be faster. Most of that search ran on a quicker network that we taught to copy the potential, which then refined the lowest. All structures are closed shells, so no path by way of radicals, or of the solid's own electrons and holes, was searched.", "structures_and_vibrations": "B3LYP-D4 in PySCF, in a C-PCM continuum of water with SMD's radii (but at least 2 Å for metals), then converged the lowest candidates, followed each saddle downhill to both its ends by relaxations in short steps, and gave the vibrations, by differences of its forces. Its basis is def2-SVP on H to F, and def2-TZVP on heavier atoms without the main groups' f functions, with diffuse functions on N, chalcogens and halogens. Every structure, vibration and energy here is from DFT or beyond. ", "energies": "Final energies are single points by PySCF, in the def2-TZVPD basis with density fitting, in SMD's continuum of water at 25 °C, with SMD18's radii for Br and I and at least 2 Å for each metal. Elements past Kr have def2's scalar-relativistic core potentials, and there is no other relativity, no spin–orbit coupling and no counterpoise correction. The second continuum is C-PCM, with 1.2 times the van der Waals radii (1.32 Å for H, and at least 2.4 Å for metals) and no surface tensions. The values in a vacuum are on the same structures. There most ions with two or more negative charges don't bind their last electrons, which only the basis holds in. CCSD(T) is a composite estimate of its basis limit in a vacuum, with ωB97M-V's solvation energy added: Hartree–Fock in quadruple zeta, MP2's correlation extrapolated from triple and quadruple zeta (both by PySCF), and Psi4's DLPNO-CCSD(T) less its local MP2 in triple zeta, with its normal cut-offs, but for a tight one on pairs and looser ones on triples. The bases are jun-cc-pV(n+d)Z for H, B to F and Al to Cl, cc-pwCVnZ for the d block, and aug-cc-pwCVnZ less its highest diffuse shell for the heavier p block, with core potentials from Cu on. The d block's outer cores and the heavier p block's d shells are correlated, and other cores are frozen. On 14 small reactions of ours, the local approximation was 0.014 eV (0.6% of their mean size) from canonical CCSD(T) on average, and at most 0.04 eV (3%), and bound every complex a little too weakly.", "charges_and_bond_orders": "Charges, Wiberg's bond orders (both in intrinsic atomic orbitals) and frontier levels are ωB97M-V's in SMD. Atoms are numbered by their lines in that point's own structure, and angles are in degrees.", "free_energies": "A free energy adds to each method's energy the zero-point and thermal terms of a rigid rotor and harmonic oscillator, with Grimme's free-rotor entropy for soft modes, at 1 mol/L. Each state is the lowest arrangement that was found for it, with no symmetry number or entropy of conformers, so values are for one bond. Changes of conformer and of hydrogen bonds, the moves of protons away from an intermediate's centre or within the reactants' and products' complexes, and a metal's uptake of water are all taken to be fast.", "barriers_and_rates": "The barrier is the largest rise in free energy along the path, from the separate reactants, their complex, or any intermediate that is reached before that rise's top. B3LYP-D4, with estimated thermal terms, judges which minima off the path are so reached. But where such a minimum seemed deep enough to raise the barrier, and its way in lay within about 30 kJ/mol of that top, ωB97M-V at 25 °C settles it for all methods. Every method's barrier is along the path that is lowest by ωB97M-V, which needn't be its own lowest. Rates are Eyring's, with no tunnelling or recrossing. The continuum is that of pure water at 25 °C at every temperature, which is a rough stand-in for a hot or concentrated bath, and its own entropy is counted in the energy. Bringing molecules together costs a gas's entropy here, so a barrier from the separate reactants probably grows too fast with temperature, by roughly 15 kJ/mol in 100 K, and these rates give no reliable activation energy."}, "known_errors": "These calculations missed their check against measurements, in every method. On 31 measured rates of molecules in water, ωB97M-V's barriers are 13 kJ/mol (17%) off on average, which is over a hundredfold in rate. It orders 49 of 53 clearly different pairs of molecules' rates rightly, but its differences are about as far off as the measured ones are large. Against 19 etch rates of Si, Ge and their compounds, each taken as one site's barrier, it's 27 kJ/mol (30%) off, and orders only 16 of 21 clear pairs rightly, so it doesn't predict selectivities. Its 22 activation energies are 30 kJ/mol (51%) too low on average. No molecule tested an oxidation, fluoride's attack on Si, or any bond of Si or Ge but Si–O, and nothing tested HfO₂, ZrO₂, a low-k film or any III–V compound but AlN. For Si–Si and Si–H bonds, ωB97M-V's barriers are 4 kJ/mol (5%) off on average against five etch rates of silicon, in baths with no oxidant. In our own tests, three new searches in place of the one, with an earlier and less thorough way of following them up, moved 102 barriers by 4 kJ/mol (6%) on average, 13 of them by over 10, and by at most 26. Converging and vibrating the structures again in a triple-zeta basis on every atom moved 21 smaller cases' barriers by 1.2 kJ/mol (1.4%) on average, and by at most 4. The forces leave out the grid's response. Adding it, on a finer grid, moved 34 structures' free energies by 0.3 kJ/mol on average (0.4% of a typical barrier), and by at most 3.", "separate_reactants": {"about": "The zero of every level is the cluster alone at 1 mol/L, and the etchant together with its waters at 13.8 mol/L, which is pure water's 55.3 shared among such clusters, each in the continuum.", "cluster": {"centre": "Si2", "centre's_charge": 1.12, "centre's_neighbours": [{"atoms": "Si2–H3", "group": "H, which leaves", "length_ang": 1.477, "bond_order": 0.92, "charge": -0.17}, {"atoms": "Si2–F1", "group": "F", "length_ang": 1.632, "bond_order": 0.61, "charge": -0.6, "hydrogen_bonds_accepted": 0, "angle_from_the_leaving_atom": 107}, {"atoms": "Si2–H4", "group": "H", "length_ang": 1.477, "bond_order": 0.92, "charge": -0.17, "angle_from_the_leaving_atom": 112}, {"atoms": "Si2–H5", "group": "H", "length_ang": 1.477, "bond_order": 0.92, "charge": -0.17, "angle_from_the_leaving_atom": 112}], "highest_filled_eV": -11.943, "lowest_empty_eV": 1.063}, "etchant_with_its_waters": {"molecules": "4 H₂O", "highest_filled_eV": -11.552}}, "mechanism": "associative: the centre takes a new group, and the bond breaks afterwards", "lowest_path_found": [{"point": "the reactants' complex", "molecules": "SiH₃F + 4 H₂O", "free_energy_at_25_C_kJ_per_mol": {"ωB97M-V": 22.2, "PBE0-D3(BJ)": 20.7, "r²SCAN-D4": 20.8, "LC-ωPBE-D3(BJ)": 22.5, "CCSD(T)": 23.2, "ωB97M-V in C-PCM": 27.3}, "energy_without_thermal_terms_by_ωB97M-V_kJ_per_mol": -12.5, "centre": "Si2", "centre's_charge": 1.1, "centre's_neighbours": [{"atoms": "Si2–H3", "group": "H, which leaves", "length_ang": 1.476, "bond_order": 0.92, "charge": -0.17}, {"atoms": "Si2–F1", "group": "F", "length_ang": 1.637, "bond_order": 0.6, "charge": -0.59, "hydrogen_bonds_accepted": 1, "angle_from_the_leaving_atom": 107}, {"atoms": "Si2–H8", "group": "H", "length_ang": 1.477, "bond_order": 0.93, "charge": -0.16, "angle_from_the_leaving_atom": 112}, {"atoms": "Si2–H9", "group": "H", "length_ang": 1.476, "bond_order": 0.92, "charge": -0.17, "angle_from_the_leaving_atom": 112}]}, {"point": "held point 1", "what": "No lower saddle was found for this part, in which Si2–O6 forms. In its place this is the structure relaxed with Si2–O6 held apart, from which DFT falls to the bonded side when it's let go.", "force_left_on_that_bond_eV_per_ang": 0.07, "free_energy_at_25_C_kJ_per_mol": {"ωB97M-V": 18.6, "PBE0-D3(BJ)": 17.9, "r²SCAN-D4": 17.9, "LC-ωPBE-D3(BJ)": 18.1, "CCSD(T)": 20.1, "ωB97M-V in C-PCM": 20.7}, "energy_without_thermal_terms_by_ωB97M-V_kJ_per_mol": -12.2, "note": "By ωB97M-V, with the thermal terms, it lies under a neighbouring minimum, and so is no barrier from that side.", "centre": "Si2", "centre's_charge": 1.1, "centre's_neighbours": [{"atoms": "Si2–H3", "group": "H, which leaves", "length_ang": 1.476, "bond_order": 0.92, "charge": -0.17}, {"atoms": "Si2–F1", "group": "F", "length_ang": 1.635, "bond_order": 0.6, "charge": -0.6, "hydrogen_bonds_accepted": 0, "angle_from_the_leaving_atom": 107}, {"atoms": "Si2–O6", "group": "OH₂", "length_ang": 3.368, "bond_order": 0, "charge": -0.79, "hydrogen_bonds_accepted": 1, "angle_from_the_leaving_atom": 73}, {"atoms": "Si2–H8", "group": "H", "length_ang": 1.476, "bond_order": 0.92, "charge": -0.17, "angle_from_the_leaving_atom": 112}, {"atoms": "Si2–H9", "group": "H", "length_ang": 1.476, "bond_order": 0.92, "charge": -0.17, "angle_from_the_leaving_atom": 112}]}, {"point": "intermediate 1", "what": "an adduct", "molecules": "SiH₅OF + 3 H₂O", "free_energy_at_25_C_kJ_per_mol": {"ωB97M-V": 16.8, "PBE0-D3(BJ)": 16.8, "r²SCAN-D4": 16.9, "LC-ωPBE-D3(BJ)": 17.3, "CCSD(T)": 21.7, "ωB97M-V in C-PCM": 16.8}, "energy_without_thermal_terms_by_ωB97M-V_kJ_per_mol": -23.1, "centre": "Si2", "centre's_charge": 1.07, "centre's_neighbours": [{"atoms": "Si2–H3", "group": "H, which leaves", "length_ang": 1.474, "bond_order": 0.92, "charge": -0.19}, {"atoms": "Si2–F1", "group": "F", "length_ang": 1.671, "bond_order": 0.53, "charge": -0.64, "hydrogen_bonds_accepted": 0, "angle_from_the_leaving_atom": 101}, {"atoms": "Si2–O4", "group": "OH₂", "length_ang": 2.36, "bond_order": 0.19, "charge": -0.72, "hydrogen_bonds_accepted": 1, "angle_from_the_leaving_atom": 78}, {"atoms": "Si2–H8", "group": "H", "length_ang": 1.474, "bond_order": 0.92, "charge": -0.18, "angle_from_the_leaving_atom": 117}, {"atoms": "Si2–H9", "group": "H", "length_ang": 1.475, "bond_order": 0.92, "charge": -0.18, "angle_from_the_leaving_atom": 116}]}, {"point": "saddle 1", "what": "Between the two ends of its descents, H10 moves from O6 to O4 and H16 moves from O4 to O7.", "unstable_mode_per_cm": "358i", "that_mode_mostly_changes": ["O4–H16", "O7–H16"], "free_energy_at_25_C_kJ_per_mol": {"ωB97M-V": 61.0, "PBE0-D3(BJ)": 50.9, "r²SCAN-D4": 45.6, "LC-ωPBE-D3(BJ)": 54.7, "CCSD(T)": 75.0, "ωB97M-V in C-PCM": 68.2}, "energy_without_thermal_terms_by_ωB97M-V_kJ_per_mol": 21.8, "note": "By ωB97M-V, with the thermal terms, it lies under a neighbouring minimum, and so is no barrier from that side.", "centre": "Si2", "centre's_charge": 1.07, "centre's_neighbours": [{"atoms": "Si2–H3", "group": "H, which leaves", "length_ang": 1.488, "bond_order": 0.89, "charge": -0.22}, {"atoms": "Si2–F1", "group": "F", "length_ang": 1.767, "bond_order": 0.42, "charge": -0.7, "hydrogen_bonds_accepted": 0, "angle_from_the_leaving_atom": 91}, {"atoms": "Si2–O6", "group": "OH", "length_ang": 1.876, "bond_order": 0.45, "charge": -0.85, "hydrogen_bonds_accepted": 2, "angle_from_the_leaving_atom": 86}, {"atoms": "Si2–H8", "group": "H", "length_ang": 1.49, "bond_order": 0.89, "charge": -0.23, "angle_from_the_leaving_atom": 121}, {"atoms": "Si2–H9", "group": "H", "length_ang": 1.49, "bond_order": 0.89, "charge": -0.23, "angle_from_the_leaving_atom": 121}], "other_changing_bonds": [{"atoms": "O4–H10", "length_ang": 1.028, "bond_order": 0.66}, {"atoms": "O4–H16", "length_ang": 1.291, "bond_order": 0.35}, {"atoms": "O6–H10", "length_ang": 1.548, "bond_order": 0.19}, {"atoms": "O7–H16", "length_ang": 1.143, "bond_order": 0.49}], "other_imaginary_modes_counted_as_real_per_cm": ["7i"]}, {"point": "intermediate 2", "what": "an adduct", "molecules": "SiH₄OF⁻ + H₃O⁺ + 2 H₂O", "free_energy_at_25_C_kJ_per_mol": {"ωB97M-V": 65.8, "PBE0-D3(BJ)": 56.8, "r²SCAN-D4": 51.7, "LC-ωPBE-D3(BJ)": 60.2, "CCSD(T)": 79.8, "ωB97M-V in C-PCM": 73.9}, "energy_without_thermal_terms_by_ωB97M-V_kJ_per_mol": 20.7, "centre": "Si2", "centre's_charge": 1.07, "centre's_neighbours": [{"atoms": "Si2–H3", "group": "H, which leaves", "length_ang": 1.491, "bond_order": 0.89, "charge": -0.23}, {"atoms": "Si2–F1", "group": "F", "length_ang": 1.769, "bond_order": 0.42, "charge": -0.7, "hydrogen_bonds_accepted": 0, "angle_from_the_leaving_atom": 91}, {"atoms": "Si2–O6", "group": "OH", "length_ang": 1.871, "bond_order": 0.46, "charge": -0.85, "hydrogen_bonds_accepted": 2, "angle_from_the_leaving_atom": 91}, {"atoms": "Si2–H8", "group": "H", "length_ang": 1.491, "bond_order": 0.89, "charge": -0.23, "angle_from_the_leaving_atom": 118}, {"atoms": "Si2–H9", "group": "H", "length_ang": 1.488, "bond_order": 0.89, "charge": -0.23, "angle_from_the_leaving_atom": 121}]}, {"point": "saddle 2", "what": "Between the two ends of its descents, Si2–H3 breaks and H17 moves from O4 to H3.", "unstable_mode_per_cm": "995i", "that_mode_mostly_changes": ["O4–H17", "H3–H17"], "free_energy_at_25_C_kJ_per_mol": {"ωB97M-V": 73.7, "PBE0-D3(BJ)": 61.8, "r²SCAN-D4": 51.1, "LC-ωPBE-D3(BJ)": 70.9, "CCSD(T)": 83.7, "ωB97M-V in C-PCM": 78.8}, "energy_without_thermal_terms_by_ωB97M-V_kJ_per_mol": 42.4, "centre": "Si2", "centre's_charge": 1.28, "centre's_neighbours": [{"atoms": "Si2–H3", "group": "H, which leaves", "length_ang": 1.713, "bond_order": 0.41, "charge": -0.27}, {"atoms": "Si2–F1", "group": "F", "length_ang": 1.71, "bond_order": 0.48, "charge": -0.66, "hydrogen_bonds_accepted": 0, "angle_from_the_leaving_atom": 177}, {"atoms": "Si2–O6", "group": "OH", "length_ang": 1.691, "bond_order": 0.68, "charge": -0.89, "hydrogen_bonds_accepted": 1, "angle_from_the_leaving_atom": 86}, {"atoms": "Si2–H8", "group": "H", "length_ang": 1.483, "bond_order": 0.85, "charge": -0.22, "angle_from_the_leaving_atom": 84}, {"atoms": "Si2–H9", "group": "H", "length_ang": 1.482, "bond_order": 0.86, "charge": -0.23, "angle_from_the_leaving_atom": 88}], "other_changing_bonds": [{"atoms": "H3–H17", "length_ang": 1.011, "bond_order": 0.37}, {"atoms": "O4–H17", "length_ang": 1.22, "bond_order": 0.43}], "other_imaginary_modes_counted_as_real_per_cm": ["8i"]}, {"point": "the products' complex", "molecules": "SiH₃OF + H₂ + 3 H₂O", "free_energy_at_25_C_kJ_per_mol": {"ωB97M-V": -69.6, "PBE0-D3(BJ)": -64.9, "r²SCAN-D4": -75.7, "LC-ωPBE-D3(BJ)": -66.6, "CCSD(T)": -69.0, "ωB97M-V in C-PCM": -73.5}, "energy_without_thermal_terms_by_ωB97M-V_kJ_per_mol": -84.2, "centre": "Si2", "centre's_charge": 1.45, "centre's_neighbours": [{"atoms": "Si2–H3", "group": "H₂, which leaves", "length_ang": 3.303, "bond_order": 0, "charge": 0.0}, {"atoms": "Si2–F1", "group": "F", "length_ang": 1.629, "bond_order": 0.6, "charge": -0.6, "hydrogen_bonds_accepted": 0}, {"atoms": "Si2–O6", "group": "OH", "length_ang": 1.626, "bond_order": 0.81, "charge": -0.91, "hydrogen_bonds_accepted": 1}, {"atoms": "Si2–H8", "group": "H", "length_ang": 1.475, "bond_order": 0.88, "charge": -0.2}, {"atoms": "Si2–H9", "group": "H", "length_ang": 1.472, "bond_order": 0.89, "charge": -0.19}], "imaginary_modes_counted_as_real_per_cm": ["50i"]}], "barrier": {"at_25_C_kJ_per_mol": {"ωB97M-V": 73.7, "PBE0-D3(BJ)": 61.8, "r²SCAN-D4": 51.7, "LC-ωPBE-D3(BJ)": 70.9, "CCSD(T)": 83.7, "ωB97M-V in C-PCM": 78.8}, "range_over_the_methods_kJ_per_mol": 32.0, "that_range_as_percent_of_ωB97M-V's_barrier": 43, "by_ωB97M-V_it_runs": "from the separate reactants to saddle 2", "its_parts_by_ωB97M-V_kJ_per_mol": {"energy_in_a_vacuum": 63.2, "the_continuum": -20.9, "zero_point_energy": -3.4, "thermal_enthalpy": -1.2, "minus_T_times_entropy": 35.9}, "the_same_rise_by_the_structures'_B3LYP-D4_kJ_per_mol": 80.1}, "rates": [{"celsius": 25, "barrier_by_ωB97M-V_kJ_per_mol": 73.7, "log10_of_the_rate_per_second_in_pure_water": {"ωB97M-V": -0.1, "PBE0-D3(BJ)": 2.0, "r²SCAN-D4": 3.7, "LC-ωPBE-D3(BJ)": 0.4, "CCSD(T)": -1.9, "ωB97M-V in C-PCM": -1.0}}, {"celsius": 80, "barrier_by_ωB97M-V_kJ_per_mol": 80.9, "log10_of_the_rate_per_second_in_pure_water": {"ωB97M-V": 0.9, "PBE0-D3(BJ)": 2.7, "r²SCAN-D4": 4.0, "LC-ωPBE-D3(BJ)": 1.3, "CCSD(T)": -0.6, "ωB97M-V in C-PCM": 0.1}}, {"celsius": 160, "barrier_by_ωB97M-V_kJ_per_mol": 91.4, "log10_of_the_rate_per_second_in_pure_water": {"ωB97M-V": 1.9, "PBE0-D3(BJ)": 3.4, "r²SCAN-D4": 4.3, "LC-ωPBE-D3(BJ)": 2.3, "CCSD(T)": 0.7, "ωB97M-V in C-PCM": 1.3}}], "net_reaction": {"about": "That bond's reaction with the neutral reagent, between separate molecules in the continuum with no explicit water, each at 1 mol/L but for water, which is pure. Against eight measured equilibria, ωB97M-V's net reactions are 28 kJ/mol (109%) too favourable for the four in which HF replaces a borate's OH, and 6 (47%) off on average for the rest.", "smiles": "F[SiH3] + O >> O[SiH2]F + [H][H]", "free_energy_at_25_C_kJ_per_mol": {"ωB97M-V": -85.7, "PBE0-D3(BJ)": -78.7, "r²SCAN-D4": -91.1, "LC-ωPBE-D3(BJ)": -81.3, "CCSD(T)": -84.7, "ωB97M-V in C-PCM": -93.3}, "energy_without_thermal_terms_by_ωB97M-V_kJ_per_mol": -73.6}, "other_saddles_or_held_points": {"about": "These are the structures' own B3LYP-D4 energies, with no thermal terms, above the reactants' complex. None is on the paths above.", "list": [{"between": ["the reactants' complex", "intermediate 2"], "is_a_saddle": true, "energy_kJ_per_mol": 48.2, "changing_bonds_ang": ["F–Si 1.73", "Si–O 1.89", "O–H 1.47", "O–H 1.05"]}, {"between": ["the products' complex", "intermediate 1"], "is_a_saddle": true, "energy_kJ_per_mol": 66.0, "changing_bonds_ang": ["Si–H 1.68", "H–H 1.04", "O–H 1.18", "O–H 1.03", "O–H 1.55"]}, {"between": ["the reactants' complex", "the products' complex"], "is_a_saddle": true, "energy_kJ_per_mol": 83.6, "changing_bonds_ang": ["Si–H 1.69", "H–H 1.11", "O–H 1.14", "O–H 1.04", "O–H 1.50"]}]}, "starts_in_the_search": 9321, "series": ["Si–H, with H or F on the centre, in which what changes is the number of F groups on the centre", "SiH₂F–H with each etchant"], "structures_ang": {"the separate cluster": ["F 0.421 0.826 1.262", "Si -0.018 -0.035 -0.053", "H 1.134 -0.027 -0.979", "H -0.341 -1.401 0.409", "H -1.196 0.637 -0.639"], "the reactants' complex": ["F 0.094 1.054 2.298", "Si 1.571 0.800 1.642", "H 1.546 1.375 0.283", "O -2.074 -0.084 0.615", "O -0.420 -2.172 -0.100", "O 0.684 -0.635 -2.093", "O -1.148 1.344 -1.550", "H 2.545 1.489 2.514", "H 1.789 -0.660 1.621", "H -1.655 0.342 1.380", "H -1.816 0.484 -0.153", "H -1.032 -1.473 0.243", "H 0.189 -2.355 0.632", "H 0.384 -1.241 -1.370", "H 1.576 -0.357 -1.837", "H -1.765 1.408 -2.294", "H -0.468 0.683 -1.831"], "held point 1": ["F -2.263 -0.090 3.125", "Si -1.343 0.478 1.899", "H -0.468 1.517 2.478", "O -0.961 -0.095 -2.038", "O 2.335 -0.255 0.055", "O 0.537 1.704 -0.611", "O 0.710 -2.104 -1.176", "H -2.274 1.029 0.894", "H -0.576 -0.669 1.377", "H -0.486 0.630 -1.559", "H 0.246 -2.680 -0.549", "H 1.793 -0.994 -0.318", "H 2.343 -0.408 1.012", "H 0.974 2.420 -1.097", "H 1.260 1.082 -0.348", "H 0.027 -1.460 -1.488", "H -1.852 -0.107 -1.657"], "intermediate 1": ["F 1.499 1.629 3.330", "Si 1.204 1.318 1.715", "H 0.206 0.239 1.823", "O 0.795 0.799 -0.550", "O 0.867 -1.970 -0.741", "O -1.832 0.803 -1.073", "O -1.889 -1.919 -0.791", "H 2.553 0.939 1.258", "H 0.705 2.633 1.270", "H 0.968 -0.992 -0.678", "H 1.281 1.349 -1.185", "H 1.234 -2.315 0.087", "H -0.907 -2.045 -0.779", "H -0.173 0.898 -0.778", "H -2.349 1.205 -0.358", "H -2.196 -2.397 -1.577", "H -1.964 -0.174 -0.973"], "saddle 1": ["F -2.829 2.107 1.888", "Si -1.774 1.420 0.648", "H -1.049 0.631 1.681", "O -0.363 -1.911 -0.456", "O 1.998 0.700 -0.032", "O -0.607 0.642 -0.599", "O 1.990 -1.845 0.130", "H -2.950 0.843 -0.061", "H -1.308 2.781 0.260", "H -0.535 -0.904 -0.572", "H -0.537 -2.327 -1.317", "H 2.121 -0.821 0.097", "H 2.128 1.159 0.813", "H -0.757 0.945 -1.508", "H 1.019 0.781 -0.238", "H 0.896 -1.965 -0.176", "H 2.557 -2.235 -0.557"], "intermediate 2": ["F 0.441 -2.207 -3.091", "Si -0.247 -1.530 -1.608", "H -0.138 -2.856 -0.935", "O 1.034 1.981 1.423", "O -0.983 1.876 -0.036", "O -0.894 -0.751 -0.036", "O 0.990 -0.481 1.773", "H -1.512 -1.201 -2.324", "H 0.864 -0.542 -1.533", "H 1.834 2.237 0.930", "H 1.096 0.937 1.639", "H -0.853 2.197 -0.943", "H 0.204 2.042 0.762", "H -1.714 -1.154 0.289", "H -1.031 0.868 -0.101", "H 0.679 -0.734 2.656", "H 0.230 -0.681 1.136"], "saddle 2": ["F -0.693 1.085 3.099", "Si 0.292 0.395 1.884", "H 1.303 -0.350 0.718", "O 0.835 -0.554 -1.453", "O -1.422 -1.810 -0.905", "O -0.769 -0.889 1.591", "O 0.218 1.908 -2.259", "H 1.455 0.188 2.781", "H 0.238 1.581 0.997", "H -0.029 -1.068 -1.419", "H 0.613 0.365 -1.791", "H -1.264 -1.568 0.041", "H -1.372 -2.778 -0.937", "H -1.548 -0.879 2.170", "H 0.142 2.456 -1.461", "H 0.910 2.337 -2.788", "H 1.092 -0.419 -0.268"], "the products' complex": ["F -2.105 -2.866 -1.225", "Si -1.093 -2.186 -0.145", "H 1.275 -1.191 1.932", "O 1.182 2.601 -0.400", "O -0.752 1.586 1.281", "O -0.971 -0.593 -0.447", "O 0.813 0.456 -2.037", "H 0.191 -2.893 -0.314", "H -1.725 -2.369 1.172", "H 0.540 2.299 0.289", "H 2.046 2.602 0.040", "H -0.418 1.287 2.140", "H 0.751 -1.301 2.473", "H -0.305 -0.233 -1.117", "H -0.901 0.761 0.767", "H 0.457 0.761 -2.886", "H 1.017 1.280 -1.523"]}, "run_times": ["search by a learned potential (OrbMol-v2) plus a model of solvation, 2 runs (12 to 17 atoms): 287 to 1,012 s each on 16 vCPUs (AMD EPYC, Intel Xeon).", "convergence of saddles, with the descents to their ends, by B3LYP-D4 in C-PCM water, in PySCF, 6 runs (17 atoms): 277 to 762 s each on 4 vCPUs (AMD EPYC).", "relaxation of the lowest candidates by B3LYP-D4 in C-PCM water, in PySCF, 9 runs (2 to 17 atoms): 12 to 442 s each on 4 vCPUs (AMD EPYC, Intel Xeon).", "vibrations by B3LYP-D4 in C-PCM water, in PySCF, 7 runs (17 atoms): 113 to 199 s each on 16 vCPUs (AMD EPYC, Intel Xeon).", "def2-TZVPD single points in PySCF, in four functionals in SMD water, and in ωB97M-V also in C-PCM and a vacuum, 14 runs (2 to 17 atoms): 5 to 296 s each on 4 vCPUs (AMD EPYC, Intel Xeon).", "search by a learned potential (OrbMol-v2) plus a model of solvation, 4 runs (2 to 6 atoms): 10 to 99 s each on 4 vCPUs (AMD EPYC).", "vibrations by B3LYP-D4 in C-PCM water, in PySCF, 5 runs (2 to 12 atoms): 4 to 235 s each on 4 vCPUs (AMD EPYC, Intel Xeon)."]}